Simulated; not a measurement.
{"formula": "Sc6AsP5", "space_group": "C2/m", "property": "orbital make-up of the electronic states", "method": {"name": "r²SCAN, with Löwdin's projections of the states", "program": "our DFT code", "known_error": "In our tests on 61 crystals, our DFT code and VASP agreed within 0.05 eV on a centre and 1 point on a share nine times in ten, but another choice of orbitals often changes a share by 10 to 60% of itself, and typically moves a centre by 0.1 eV, or by 0.3 for an early metal's d and 0.7 for a metal's p."}, "notes": ["Our DFT code projects the states on free atoms' orbitals, made orthogonal by Löwdin's method, and our own script averages over energy, so counts and shares are approximate.", "A shell's centre is the mean energy of the middle 80% of its filled states, over all its element's atoms, and its marks are the means around their 10% and 90% points. Its count includes its share of the bonds, so a formally empty shell has one too.", "Energies are from the Fermi level, and states are counted down to −17 eV. A shell may have gaps between its marks, so its centre is a mean and needn't be a level. Weight in a distant band can pull a mark far out, and the centre too.", "Densities of states are of both spins, and are converged to about 5%, except beside narrow peaks and in dips. Those at the Fermi level are averaged over about 0.1 eV, so beside a steep edge they take in its tail.", "The rest of the states lies in shells that aren't named, such as most elements' outer s, or in no orbital, as between the atoms. Most metals' empty p shells aren't projected on, so their neighbours' counts and shares take in part of that weight.", "The d shell of Sc is wide enough to take in part of the neighbours' states, so its weight in the filled states and at the Fermi level can be too high."], "values": {"filled_shells": {"Sc 3d": {"electrons_per_atom": 1.8, "centre_eV": null, "lower_mark_eV": null, "upper_mark_eV": -1.2}, "As 4s": {"electrons_per_atom": 1.6, "centre_eV": -10.62, "lower_mark_eV": -11.3, "upper_mark_eV": -9.4}, "As 4p": {"electrons_per_atom": 4.0, "centre_eV": -2.47, "lower_mark_eV": -4.1, "upper_mark_eV": -1.1}, "P 3p": {"electrons_per_atom": 4.1, "centre_eV": -2.6, "lower_mark_eV": -4.1, "upper_mark_eV": -1.3}}, "states_at_the_fermi_level_per_eV_per_atom": 0.11, "mean_states_per_eV_per_atom_in_ranges_from_the_fermi_level": {"−1.5 to 0 eV": 0.3, "−0.3 to 0 eV": 0.099, "0 to 0.3 eV": 0.11, "0 to 1.5 eV": 0.24}, "shares_at_the_fermi_level_percent": {"Sc 3d": 58, "P 3p": 31, "As 4p": 7, "the rest": 4}, "states_at_the_fermi_level_per_eV_per_atom_of_its_element": {"Sc 3d": 0.12, "As 4s": 0.0, "As 4p": 0.094, "P 3p": 0.077}}, "structure": {"cell": {"a": 6.545, "b": 11.336, "c": 6.545, "beta": 109.49}, "sites": [["Sc", "4i", 0.254, 0, 0.7479], ["Sc", "8j", 0.2468, 0.331, 0.7474], ["As", "2a", 0, 0, 0], ["P", "2d", 0, 0.5, 0.5], ["P", "4g", 0, 0.3332, 0], ["P", "4h", 0, 0.1656, 0.5]], "relaxed_in": "r²SCAN", "starting_structure": "a calculated one from the Alexandria database"}, "ground_state": {"method": "r²SCAN", "program": "our DFT code", "energy_above_hull_meV_per_atom": 3, "magnetic_order": "none"}, "notes_on_the_results": {"notes": ["Part of Sc 3d lies far down, among the s bands, which pull its lower mark down to −7.6 eV, and can pull its centre too, which comes out at −2.60 eV, so neither is given as a value.", "Within 1.5 eV of the Fermi level the density of states, per eV and atom and averaged over about 0.1 eV, is highest (0.75) at the lower end of that range. Within 1.5 eV of the Fermi level it is lowest (0.099) at −0.15 eV."]}, "run_times": {"this_property": ["Our DFT code, r²SCAN single point with density of states (12 atoms, 294 k-points, 1,584-point k-mesh for the density of states): 37 s on 16 vCPUs (AMD EPYC)."]}}